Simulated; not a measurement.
{"case": "N in place of Ge or Si at the interface of Si₀.₅Ge₀.₅ on Si(001)", "method": "The results below are calculated by density functional theory, and not measured. Each follows the name of its functional. The learned potential PET-MAD relaxed 220 starting structures. From its lowest, undistorted sites and displacements of the best, r²SCAN in our DFT code (PAW, 500 eV, Gaussian smearing of 0.1 eV) relaxed 45 to 0.02 eV/Å on a shifted 3×3 k-mesh, and gave the listed sites' values on 7×7. The cell keeps the clean superlattice's size. HSE06, also in our DFT code, ran on the whole cell at r²SCAN's structures. Its value is its difference from r²SCAN on 3×3, added to r²SCAN's. Taking that on 2×2 instead moves the energies and shifts that are given by up to 0.11 eV. Band edges are the bulk crystal's in the same functional, placed in the cell by the potential at its atoms. A site has spin only where a moment is given, but HSE06 also allows it on the others that have no wide gap. Nothing has spin–orbit coupling.", "check_against_measurements": "Eight partition energies, of B, P and As between Si or Ge and SiGe and of Be and Zn at junctions on GaAs and InP, were compared with values worked out from measured concentrations, after scaling to the measured alloy where that differed. r²SCAN had the preferred side right in all eight and missed them by 0.05 eV (root mean square), and HSE06 by 0.07 eV, against 0.12 eV for guessing no preference. Arsenic was tested only against Ge, and the values on Si are means over two ordered alloys, of which that with 25% Ge gave P no preference. No measurement tested the segregation energies to the interface itself, the shifts, the offsets, any interstitial, any other dopant or host, or any other sort of junction.", "numerical_checks": "In 13 cases at such junctions, r²SCAN single points in VASP came within 0.02 eV of our DFT code's for one segregation energy each and any shift, and a finer k-mesh moved those by up to 0.02 eV. A longer search found no lower site for that energy. In eight more, with Li, Na, Cu, Br, Tl, Pb, Sc and Cd, r²SCAN in VASP came within 0.03 eV.", "limits": "This is one ordered interface at 0 K, with one dopant atom in each cell. It has no steps, dislocations, vacancies, clusters or second phases, which can dominate a real sample, and nothing tests whether so much of the dopant would dissolve.", "interface": "Calculated figures here are r²SCAN's, unless another method is named. The cell is a coherent (001) superlattice of 27 Å of Si and 28 Å of Si₀.₅Ge₀.₅, in the diamond structure, at r²SCAN's lattice constant of Si (a = 5.444 Å). The Si₀.₅Ge₀.₅ is compressed by 1.9% in the plane. The Si₀.₅Ge₀.₅ is an ordered stand-in for the random alloy, in which every atom has two Ge and two Si neighbours. The atoms and the period were relaxed in r²SCAN from the ideal lattice's sites. No intermixed or stepped interface was tried, and there are no dislocations.", "definitions": "The segregation energy is that of the cell with N on the lowest site found at the interface, less that with it on the lowest found in one side's interior, both in place of Ge or Si. It is negative where the dopant prefers the interface, which reaches from about 3.6 Å under the boundary to 2.8 Å over it. The boundary is the height at which Si, below, meets Si₀.₅Ge₀.₅. The energies in sites count from that lowest site at the interface. Every cell is neutral and has one dopant, so in an interior too the dopants form a sheet. Its carriers can pass to the other side, 1 to 2 nm away, so that reference isn't a bulk crystal's at a set Fermi level. The shift is the rise that the dopant gives to the bands of Si₀.₅Ge₀.₅ against those of Si, from the electrostatic potential at each side's deep atoms, followed along its slope to the boundary. Only one of the cell's two interfaces is doped. An offset is the edge of Si₀.₅Ge₀.₅ less that of Si. N was also tried as an interstitial, with DFT only where the potential put that near the lowest. Sites that replace different atoms are compared at the chemical potentials that the crystals Si and SiGe set.", "warnings": ["There is no value at a lower density, so how far the results are from a lone dopant's is untested.", "The alloy is one ordered arrangement. In r²SCAN two such alloys on Si departed from a steady trend with Ge by about 0.1 eV in the conduction offset and 0.06 eV in donors' energies, so smaller values needn't have a random alloy's sign.", "Some of these results are doubtful; see the notes after them."], "dopant_density_in_1e14_per_cm2": 1.69, "segregation_energy_eV": {"from the interior of Si": {"r2SCAN": -0.14, "HSE06": -0.15}, "from the interior of Si₀.₅Ge₀.₅": {"r2SCAN": -0.27, "HSE06": -0.32}}, "band_offset_shift_eV": {"r2SCAN": 0.02, "HSE06": 0.03}, "lowest_site_at_the_interface": {"relaxed_in": "r2SCAN", "place": "the first atomic layer of Si₀.₅Ge₀.₅", "sort": "in place of Si", "height_over_the_boundary_A": 0.3, "neighbours": "3 Si at 1.83 to 1.86 Å", "replaces_atom": 83, "moved_off_that_site_A": 0.5, "moment_muB": {"r2SCAN": 1.0}}, "partition_energy_eV": {"inside Si₀.₅Ge₀.₅ less inside Si": {"r2SCAN": 0.13, "HSE06": 0.17}}, "band_offsets_eV": {"r2SCAN": {"clean": {"valence": 0.33, "conduction": 0.1}, "doped": {"valence": 0.35, "conduction": 0.12}}, "HSE06": {"clean": {"valence": 0.38, "conduction": 0.08}, "doped": {"valence": 0.41, "conduction": 0.11}}}, "over_all_sorts_of_site_in_r2SCAN": {"lowest_sort": {"at the interface": "as an interstitial", "inside Si": "as an interstitial", "inside Si₀.₅Ge₀.₅": "as an interstitial"}, "segregation_energy_eV": {"from the interior of Si": -0.13, "from the interior of Si₀.₅Ge₀.₅": 0.03}, "band_offset_shift_eV": null}, "sites": [{"relaxed_in": "r2SCAN", "place": "the interior of Si", "sort": "in place of Si", "height_over_the_boundary_A": -14.3, "neighbours": "4 Si at 2.03 Å", "replaces_atom": 37, "counts_as_the_interface": false, "energy_eV": {"r2SCAN": 0.18}}, {"relaxed_in": "r2SCAN", "place": "the interior of Si", "sort": "as an interstitial", "height_over_the_boundary_A": -14.3, "neighbours": "3 Si at 1.72 to 1.76 Å", "largest_move_of_another_atom_A": 0.7, "moment_muB": {"r2SCAN": 1.0}, "counts_as_the_interface": false, "energy_eV": {"r2SCAN": -0.08}}, {"relaxed_in": "r2SCAN", "place": "the interior of Si", "sort": "in place of Si", "height_over_the_boundary_A": -14.0, "neighbours": "3 Si at 1.82 to 1.86 Å", "replaces_atom": 37, "moved_off_that_site_A": 0.6, "moment_muB": {"r2SCAN": 1.0}, "counts_as_the_interface": false, "energy_eV": {"r2SCAN": 0.14, "HSE06": 0.15}}, {"relaxed_in": "r2SCAN", "place": "the interior of Si", "sort": "as an interstitial", "height_over_the_boundary_A": -13.7, "neighbours": "2 Si at 1.63 Å", "counts_as_the_interface": false, "energy_eV": {"r2SCAN": 0.05}}, {"relaxed_in": "r2SCAN", "place": "the sixth atomic layer of Si", "sort": "in place of Si", "height_over_the_boundary_A": -7.5, "neighbours": "4 Si at 2.03 Å", "replaces_atom": 57, "counts_as_the_interface": false, "energy_eV": {"r2SCAN": 0.18}}, {"relaxed_in": "r2SCAN", "place": "the third atomic layer of Si", "sort": "in place of Si", "height_over_the_boundary_A": -3.4, "neighbours": "4 Si at 2.02 to 2.04 Å", "replaces_atom": 69, "counts_as_the_interface": true, "energy_eV": {"r2SCAN": 0.13}, "band_offset_shift_eV": {"r2SCAN": null}}, {"relaxed_in": "r2SCAN", "place": "the third atomic layer of Si", "sort": "in place of Si", "height_over_the_boundary_A": -3.1, "neighbours": "3 Si at 1.82 to 1.86 Å", "replaces_atom": 69, "moved_off_that_site_A": 0.6, "moment_muB": {"r2SCAN": 1.0}, "counts_as_the_interface": true, "energy_eV": {"r2SCAN": 0.06}, "band_offset_shift_eV": {"r2SCAN": -0.07}}, {"relaxed_in": "r2SCAN", "place": "the interface", "sort": "as an interstitial", "height_over_the_boundary_A": -2.0, "neighbours": "3 Si at 1.72 to 1.76 Å", "largest_move_of_another_atom_A": 0.7, "moment_muB": {"r2SCAN": 0.9}, "counts_as_the_interface": true, "energy_eV": {"r2SCAN": -0.18}, "band_offset_shift_eV": {"r2SCAN": 0.08}}, {"relaxed_in": "r2SCAN", "place": "the first atomic layer of Si", "sort": "in place of Si", "height_over_the_boundary_A": -1.0, "neighbours": "3 Si at 1.83 to 1.87 Å", "replaces_atom": 79, "moved_off_that_site_A": 0.5, "moment_muB": {"r2SCAN": 1.0}, "counts_as_the_interface": true, "energy_eV": {"r2SCAN": 0.04, "HSE06": 0.04}, "band_offset_shift_eV": {"r2SCAN": 0.0, "HSE06": 0.01}}, {"relaxed_in": "r2SCAN", "place": "the first atomic layer of Si₀.₅Ge₀.₅", "sort": "in place of Si", "height_over_the_boundary_A": 0.3, "neighbours": "3 Si at 1.83 to 1.86 Å", "replaces_atom": 83, "moved_off_that_site_A": 0.5, "moment_muB": {"r2SCAN": 1.0}, "counts_as_the_interface": true, "energy_eV": {"r2SCAN": 0.0, "HSE06": 0.0}, "band_offset_shift_eV": {"r2SCAN": 0.02, "HSE06": 0.03}}, {"relaxed_in": "r2SCAN", "place": "the first atomic layer of Si₀.₅Ge₀.₅", "sort": "in place of Ge", "height_over_the_boundary_A": 0.4, "neighbours": "3 Si at 1.83 to 1.87 Å", "replaces_atom": 81, "moved_off_that_site_A": 0.5, "moment_muB": {"r2SCAN": 1.0}, "counts_as_the_interface": true, "energy_eV": {"r2SCAN": 0.05}, "band_offset_shift_eV": {"r2SCAN": 0.0}}, {"relaxed_in": "r2SCAN", "place": "the interface", "sort": "as an interstitial", "height_over_the_boundary_A": 2.9, "neighbours": "2 Si at 1.63 Å", "counts_as_the_interface": true, "energy_eV": {"r2SCAN": -0.21, "HSE06": -0.07}, "band_offset_shift_eV": {"r2SCAN": null, "HSE06": null}}, {"relaxed_in": "r2SCAN", "place": "the interior of Si₀.₅Ge₀.₅", "sort": "in place of Ge", "height_over_the_boundary_A": 13.2, "neighbours": "2 Si at 1.82 to 1.85 Å and 1 Ge at 2.10 Å", "replaces_atom": 117, "counts_as_the_interface": false, "energy_eV": {"r2SCAN": 0.27}}, {"relaxed_in": "r2SCAN", "place": "the interior of Si₀.₅Ge₀.₅", "sort": "in place of Ge", "height_over_the_boundary_A": 13.5, "neighbours": "2 Si at 1.82 to 1.85 Å and 1 Ge at 2.11 Å", "replaces_atom": 117, "counts_as_the_interface": false, "energy_eV": {"r2SCAN": 0.27, "HSE06": 0.32}}, {"relaxed_in": "r2SCAN", "place": "the interior of Si₀.₅Ge₀.₅", "sort": "as an interstitial", "height_over_the_boundary_A": 14.0, "neighbours": "2 Si at 1.63 Å", "counts_as_the_interface": false, "energy_eV": {"r2SCAN": -0.25}}], "change_in_an_electrons_potential_energy": {"about": "In r²SCAN, with the dopant on that lowest site: the median over the other atoms in slices of 4 Å, against the deep atoms of Si.", "height_over_the_boundary_A": [-26, -22, -18, -14, -10, -6, -2, 2, 6, 11, 14, 18, 22, 26], "eV": [0.0, 0.0, 0.0, 0.0, 0.0, 0.01, 0.04, 0.07, 0.04, 0.02, 0.01, 0.01, 0.01, 0.01]}, "why_null": ["For the shift over all sorts of site and a shift in sites: the doped cell has a partly filled band or bent bands, so that the shift depends on where it's read."], "structures": {"about": "Cartesian positions in Å, both relaxed in r²SCAN. The doped one has the lowest site at the interface, and began from PET-MAD's relaxed structure. Atoms count from 1.", "cell": [[7.6995, 0.0, 0.0], [0.0, 7.6995, 0.0], [0.0, 0.0, 55.3415]], "boundary_z": 27.25, "clean": ["Si 0.008 -0.029 0.707", "Si 3.858 3.821 0.707", "Si 3.843 0.025 0.694", "Si -0.007 3.874 0.694", "Si 1.928 0.006 2.065", "Si 5.778 3.856 2.066", "Si 5.772 -0.008 2.053", "Si 1.922 3.841 2.052", "Si 1.918 1.927 3.427", "Si 5.767 5.777 3.427", "Si 1.932 5.771 3.414", "Si 5.782 1.921 3.414", "Si 3.852 1.925 4.776", "Si 0.003 5.775 4.775", "Si 3.846 5.772 4.788", "Si -0.003 1.922 4.788", "Si 0.001 -0.004 6.144", "Si 3.850 3.846 6.144", "Si 3.849 0.001 6.142", "Si -0.001 3.851 6.142", "Si 1.925 0.000 7.505", "Si 5.775 3.850 7.505", "Si 5.774 -0.003 7.503", "Si 1.924 3.847 7.503", "Si 1.923 1.924 8.866", "Si 5.773 5.774 8.866", "Si 1.926 5.773 8.864", "Si 5.775 1.923 8.864", "Si 3.850 1.924 10.226", "Si 0.000 5.773 10.226", "Si 3.849 5.773 10.227", "Si -0.001 1.924 10.227", "Si -0.001 -0.002 11.588", "Si 3.850 3.848 11.588", "Si 3.849 -0.001 11.588", "Si 0.000 3.849 11.588", "Si 1.924 -0.001 12.949", "Si 5.774 3.849 12.949", "Si 5.774 -0.001 12.949", "Si 1.925 3.848 12.949", "Si 1.925 1.923 14.311", "Si 5.774 5.773 14.311", "Si 1.924 5.774 14.310", "Si 5.774 1.924 14.310", "Si 3.849 1.923 15.672", "Si 0.000 5.773 15.672", "Si 3.849 5.774 15.672", "Si 0.000 1.924 15.672", "Si -0.001 -0.001 17.032", "Si 3.849 3.849 17.032", "Si 3.850 -0.002 17.034", "Si 0.000 3.848 17.034", "Si 1.923 -0.001 18.394", "Si 5.773 3.849 18.393", "Si 5.775 0.000 18.395", "Si 1.925 3.849 18.395", "Si 1.925 1.923 19.755", "Si 5.775 5.773 19.755", "Si 1.924 5.775 19.757", "Si 5.774 1.925 19.757", "Si 3.849 1.922 21.118", "Si -0.001 5.772 21.118", "Si 3.851 5.778 21.116", "Si 0.001 1.928 21.116", "Si -0.003 0.002 22.472", "Si 3.847 3.852 22.472", "Si 3.852 -0.001 22.485", "Si 0.003 3.849 22.485", "Si 1.917 -0.001 23.833", "Si 5.768 3.848 23.833", "Si 5.782 0.004 23.846", "Si 1.932 3.854 23.846", "Si 1.929 1.919 25.195", "Si 5.779 5.769 25.195", "Si 1.922 5.784 25.208", "Si 5.772 1.934 25.208", "Si 3.844 1.901 26.567", "Si -0.007 5.751 26.567", "Si 3.858 5.804 26.553", "Si 0.008 1.955 26.553", "Ge -0.032 0.011 27.934", "Ge 3.818 3.860 27.934", "Si 3.875 -0.005 27.949", "Si 0.025 3.845 27.950", "Ge 1.940 -0.030 29.343", "Ge 5.789 3.819 29.343", "Si 5.756 0.026 29.358", "Si 1.906 3.877 29.358", "Ge 1.954 1.942 30.748", "Ge 5.804 5.792 30.748", "Si 1.897 5.758 30.763", "Si 5.746 1.907 30.763", "Si 3.866 1.905 32.169", "Si 0.016 5.754 32.169", "Ge 3.832 5.799 32.154", "Ge -0.018 1.949 32.154", "Ge -0.024 -0.017 33.567", "Ge 3.826 3.833 33.566", "Si 3.870 0.018 33.569", "Si 0.020 3.867 33.569", "Ge 1.945 -0.023 34.973", "Ge 5.794 3.827 34.972", "Si 5.754 0.022 34.976", "Si 1.905 3.871 34.975", "Ge 1.948 1.946 36.379", "Ge 5.797 5.796 36.379", "Si 1.903 5.756 36.381", "Si 5.753 1.907 36.381", "Si 3.869 1.906 37.788", "Si 0.018 5.756 37.787", "Ge 3.828 5.797 37.785", "Ge -0.021 1.948 37.785", "Ge -0.023 -0.020 39.192", "Ge 3.827 3.830 39.192", "Si 3.869 0.020 39.192", "Si 0.019 3.870 39.192", "Ge 1.945 -0.021 40.598", "Ge 5.796 3.829 40.598", "Si 5.754 0.021 40.598", "Si 1.904 3.871 40.598", "Ge 1.945 1.948 42.004", "Ge 5.796 5.797 42.004", "Si 1.904 5.756 42.004", "Si 5.754 1.906 42.004", "Si 3.869 1.907 43.410", "Si 0.019 5.756 43.410", "Ge 3.827 5.797 43.410", "Ge -0.023 1.947 43.411", "Ge -0.022 -0.021 44.818", "Ge 3.828 3.829 44.817", "Si 3.868 0.021 44.815", "Si 0.018 3.871 44.815", "Ge 1.948 -0.020 46.224", "Ge 5.796 3.830 46.224", "Si 5.752 0.021 46.221", "Si 1.903 3.870 46.221", "Ge 1.945 1.949 47.629", "Ge 5.793 5.799 47.630", "Si 1.904 5.755 47.627", "Si 5.754 1.905 47.627", "Si 3.870 1.909 49.033", "Si 0.019 5.759 49.032", "Ge 3.825 5.792 49.036", "Ge -0.024 1.943 49.036", "Ge -0.018 -0.023 50.448", "Ge 3.832 3.826 50.448", "Si 3.865 0.022 50.433", "Si 0.016 3.872 50.433", "Ge 1.954 -0.016 51.854", "Ge 5.804 3.833 51.854", "Si 5.746 0.018 51.839", "Si 1.897 3.869 51.839", "Ge 1.939 1.957 53.259", "Ge 5.790 5.806 53.259", "Si 1.906 5.749 53.245", "Si 5.756 1.899 53.244", "Si 3.875 1.930 54.652", "Si 0.025 5.780 54.653", "Ge 3.818 5.765 54.668", "Ge -0.032 1.915 54.668"], "doped": ["Si 0.007 -0.030 0.689", "Si 3.857 3.820 0.689", "Si 3.842 0.023 0.675", "Si -0.008 3.873 0.675", "Si 1.930 0.006 2.051", "Si 5.780 3.856 2.052", "Si 5.774 -0.009 2.038", "Si 1.925 3.841 2.039", "Si 1.929 1.927 3.418", "Si 5.779 5.777 3.418", "Si 1.943 5.771 3.405", "Si 5.793 1.921 3.405", "Si 3.867 1.926 4.771", "Si 0.017 5.776 4.771", "Si 3.861 5.774 4.784", "Si 0.011 1.924 4.783", "Si 0.025 -0.003 6.144", "Si 3.875 3.847 6.144", "Si 3.873 0.003 6.143", "Si 0.023 3.853 6.141", "Si 1.952 0.003 7.510", "Si 5.802 3.852 7.509", "Si 5.802 0.000 7.509", "Si 1.951 3.850 7.507", "Si 1.960 1.928 8.875", "Si 5.811 5.776 8.876", "Si 1.962 5.775 8.873", "Si 5.813 1.927 8.874", "Si 3.890 1.929 10.239", "Si 0.041 5.776 10.240", "Si 3.889 5.777 10.240", "Si 0.040 1.929 10.242", "Si 0.050 0.003 11.605", "Si 3.899 3.853 11.606", "Si 3.898 0.004 11.603", "Si 0.050 3.853 11.610", "Si 1.978 0.004 12.970", "Si 5.825 3.854 12.973", "Si 5.826 0.004 12.968", "Si 1.980 3.854 12.976", "Si 1.989 1.926 14.339", "Si 5.835 5.782 14.336", "Si 1.989 5.783 14.340", "Si 5.835 1.927 14.336", "Si 3.917 1.924 15.707", "Si 0.063 5.783 15.700", "Si 3.917 5.787 15.707", "Si 0.063 1.928 15.700", "Si 0.072 0.006 17.069", "Si 3.924 3.856 17.061", "Si 3.930 0.007 17.088", "Si 0.072 3.856 17.059", "Si 1.993 0.008 18.439", "Si 5.851 3.856 18.424", "Si 5.865 0.008 18.458", "Si 2.001 3.857 18.419", "Si 2.004 1.943 19.792", "Si 5.871 5.763 19.808", "Si 2.005 5.773 19.792", "Si 5.869 1.951 19.810", "Si 3.930 1.937 21.151", "Si 0.100 5.750 21.182", "Si 3.933 5.778 21.149", "Si 0.100 1.969 21.183", "Si 0.088 0.010 22.478", "Si 3.939 3.859 22.517", "Si 3.936 0.007 22.500", "Si 0.138 3.861 22.629", "Si 1.997 0.006 23.838", "Si 5.832 3.862 23.901", "Si 5.876 0.012 23.838", "Si 2.117 3.863 24.012", "Si 2.083 1.843 25.293", "Si 5.853 5.813 25.222", "Si 2.073 5.877 25.310", "Si 5.862 1.913 25.224", "Si 4.017 1.623 26.670", "Si 0.077 5.769 26.557", "Si 4.017 6.117 26.676", "Si 0.097 1.941 26.546", "Ge -0.067 0.011 27.919", "Ge 3.842 3.873 27.874", "N 4.304 0.023 27.565", "Si 0.041 3.847 27.914", "Ge 1.831 -0.048 29.384", "Ge 5.780 3.825 29.291", "Si 5.483 0.032 28.962", "Si 1.913 3.875 29.305", "Ge 1.869 1.952 30.701", "Ge 5.634 5.875 30.551", "Si 1.795 5.726 30.732", "Si 5.580 1.835 30.560", "Si 3.785 1.892 32.087", "Si -0.156 5.780 32.030", "Ge 3.744 5.792 32.078", "Ge -0.182 1.890 32.002", "Ge -0.121 -0.029 33.472", "Ge 3.743 3.822 33.480", "Si 3.791 0.008 33.489", "Si -0.153 3.851 33.411", "Ge 1.853 -0.030 34.876", "Ge 5.693 3.812 34.902", "Si 5.670 0.011 34.898", "Si 1.767 3.860 34.822", "Ge 1.844 1.952 36.268", "Ge 5.710 5.786 36.301", "Si 1.800 5.733 36.266", "Si 5.663 1.892 36.308", "Si 3.766 1.901 37.694", "Si -0.064 5.743 37.704", "Ge 3.726 5.779 37.687", "Ge -0.105 1.939 37.704", "Ge -0.097 -0.031 39.111", "Ge 3.745 3.820 39.110", "Si 3.776 0.008 39.099", "Si -0.057 3.860 39.116", "Ge 1.869 -0.031 40.527", "Ge 5.718 3.821 40.520", "Si 5.671 0.011 40.509", "Si 1.829 3.861 40.527", "Ge 1.879 1.938 41.936", "Ge 5.726 5.791 41.929", "Si 1.837 5.746 41.937", "Si 5.684 1.894 41.927", "Si 3.806 1.897 43.345", "Si -0.048 5.749 43.343", "Ge 3.764 5.789 43.345", "Ge -0.090 1.937 43.341", "Ge -0.077 -0.028 44.756", "Ge 3.775 3.821 44.756", "Si 3.815 0.013 44.756", "Si -0.038 3.862 44.752", "Ge 1.895 -0.026 46.168", "Ge 5.746 3.823 46.169", "Si 5.702 0.014 46.167", "Si 1.851 3.863 46.163", "Ge 1.903 1.943 47.579", "Ge 5.754 5.792 47.580", "Si 1.863 5.748 47.575", "Si 5.713 1.898 47.578", "Si 3.832 1.904 48.988", "Si -0.017 5.753 48.988", "Ge 3.787 5.788 48.990", "Ge -0.062 1.938 48.991", "Ge -0.045 -0.028 50.408", "Ge 3.804 3.822 50.408", "Si 3.838 0.017 50.393", "Si -0.012 3.867 50.394", "Ge 1.930 -0.020 51.820", "Ge 5.779 3.830 51.820", "Si 5.722 0.014 51.804", "Si 1.872 3.864 51.805", "Ge 1.926 1.953 53.230", "Ge 5.776 5.803 53.230", "Si 1.892 5.745 53.216", "Si 5.742 1.895 53.215", "Si 3.865 1.929 54.629", "Si 0.015 5.778 54.629", "Ge 3.807 5.763 54.644", "Ge -0.043 1.913 54.644"]}, "notes_on_the_results": {"warnings": ["At the interface r²SCAN puts N 0.21 eV lower as an interstitial, so the main values aren't those of its lowest site.", "Inside Si, r²SCAN puts N 0.22 eV lower as an interstitial, so the main value from there isn't counted from its lowest site.", "Inside Si₀.₅Ge₀.₅, r²SCAN puts N 0.51 eV lower as an interstitial, so the main value from there isn't counted from its lowest site."]}, "run_times": ["r²SCAN relaxation in our DFT code, 57 runs (160 to 161 atoms): 76 to 538 s each on 16 vCPUs (AMD EPYC).", "search of the dopant's sites with the learned potential PET-MAD (160 atoms): 747 s on 16 vCPUs (AMD EPYC).", "r²SCAN single point in our DFT code, 37 runs (2 to 161 atoms): 4 to 471 s each on 16 vCPUs (AMD EPYC, Intel Xeon).", "run in our DFT code that needed a larger machine, 4 runs (160 to 161 atoms): 408 to 1,525 s each on 60 vCPUs (Intel Xeon).", "r²SCAN single point in our DFT code, 9 runs (160 to 161 atoms): 591 to 1,356 s each on 60 vCPUs (AMD EPYC, Intel Xeon).", "HSE06 single point in our DFT code, 6 runs (160 to 161 atoms): 154 to 194 s each on 32 vCPUs (AMD EPYC).", "HSE06 single point in our DFT code, 5 runs (160 to 161 atoms): 253 to 648 s each on 60 vCPUs (AMD EPYC, Intel Xeon).", "HSE06 single point in our DFT code, 3 runs (2 to 160 atoms): 7 to 114 s each on 16 vCPUs (AMD EPYC).", "r²SCAN band edges of a bulk crystal in our DFT code, 4 runs (2 to 8 atoms): 4 to 14 s each on 16 vCPUs (AMD EPYC).", "HSE06 band edges of a bulk crystal in our DFT code, 2 runs (2 to 8 atoms): 6 to 22 s each on 16 vCPUs (AMD EPYC)."]}